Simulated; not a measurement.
{"formula": "YAu7Ga5", "space_group": "Imm2", "property": "plasma frequency and Fermi velocity", "method": {"name": "r²SCAN", "program": "The DFT code and BoltzTraP2 26.3.1", "known_error": "In our tests on 28 metals, its plasma frequencies missed the measured ones by 13% in the median and were mostly too high, most of all in the magnets Fe and FeSn, at 1.7 and 2.6 times the measured."}, "notes": ["BoltzTraP2 interpolated the bands from 2702 irreducible k-points. The sums over the Fermi surface are at 300 K, without spin–orbit coupling. The plasma frequency is Drude's, unscreened. All electrons are taken to have one mean free path λ, which isn't calculated. Correlations that make electrons heavier are left out."], "structure": {"cell": {"a": 5.508, "b": 9.36, "c": 9.024}, "sites": [["Y", "2a", 0, 0, 0], ["Au", "2a", 0, 0, 0.3194], ["Au", "2a", 0, 0, 0.6729], ["Au", "2b", 0, 0.5, 0.2741], ["Au", "4d", 0, 0.3141, 0.5249], ["Au", "4d", 0, 0.3297, -0.002], ["Ga", "2b", 0, 0.5, 0.755], ["Ga", "8e", 0.2432, 0.2557, 0.2614]], "relaxed_in": "r²SCAN", "starting_structure": "a calculated one from the Alexandria database"}, "values": {"plasma_frequency_eV": 4.16, "rms_fermi_velocity_1e5_m_per_s": 7.36, "resistivity_times_mean_free_path_1e-16_ohm_m2": 22.2, "lowest_plasma_frequency_eV": 3.59, "highest_plasma_frequency_eV": 5.09, "resistivity_times_mean_free_path_along_best_axis_1e-16_ohm_m2": 16.1, "resistivity_times_mean_free_path_along_worst_axis_1e-16_ohm_m2": 27.7}, "ground_state": {"method": "r²SCAN", "program": "dft", "energy_above_hull_meV_per_atom": 97, "magnetic_order": "none"}, "notes_on_the_results": {"notes": ["The plasma frequency is 5.09 eV along a, 3.62 along b and 3.59 along c, with a root mean square of 4.16. On their own k-mesh, these sums have 0.22 states per eV and atom at the Fermi level.", "The resistivity times λ is 16.1 × 10⁻¹⁶ Ω m² along a, 27.2 along b and 27.7 along c, with a harmonic mean of 22.2."]}, "run_times": {"this_property": ["r²SCAN single point with band energies, 12 runs (13 atoms, 180 k-points): from 14 s (bands at 163 k-points) to 1.8 min (bands at 320 k-points) on 16 vCPUs, summing to 12 min.", "BoltzTraP2, band interpolation and Boltzmann transport, 5 runs (13 atoms, 7 bands): from 7 s (59 irreducible k-points) to 55 s (2,702 irreducible k-points) on 4 vCPUs (AMD EPYC), summing to 96 s.", "Together these used 3.3 vCPU-hours."]}}